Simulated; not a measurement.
{"formula": "Ni4IrPd3", "space_group": "I4/mmm", "property": "electric field gradients and quadrupole couplings", "method": {"name": "r²SCAN", "program": "our DFT code", "known_error": "These runs use our DFT code's usual PAW data, as the ground state did."}, "notes": ["The gradients are for atoms at rest. Vzz is the tensor's principal value of largest size. A coupling is the size of eQVzz/h, for the isotope's tabulated quadrupole moment Q (Stone, IAEA, INDC(NDS)-0833, 2021). A site's number counts its element's sites in the structure's order.", "Spin–orbit coupling is left out, which can move the gradients at and beside Ir. In our tests it moved some heavy elements' by next to nothing, and Bi's in Bi₂Se₃ by over half.", "The gradients are those of the magnetic state, whose order, uneven filling of the orbitals or slight distortion can give a site a gradient or an asymmetry that the structure's symmetry forbids. Where it makes a site's atoms differ, the largest is given. An NQR line leaves out the hyperfine field of that order, which would split it.", "The remaining notes are on the crystal's structure and ground state.", "The magnetic orders were compared without spin–orbit coupling, which is strong on Ir, and can change which is lowest.", "r²SCAN can give a metal moments that are too large, or that the real one lacks, and can choose the wrong order."], "caution": "Some of these results are doubtful; see the notes after them.", "values": {"sites": {"Ni": {"Vzz_1e21_V_per_m2": -3.88, "asymmetry": 0.26, "isotope": "61Ni", "quadrupole_coupling_size_MHz": 15.2, "highest_NQR_line_MHz": 7.69}, "Ir": {"Vzz_1e21_V_per_m2": 5.01, "asymmetry": 0.0, "Vzz_axis": "along c", "isotope": "191Ir", "quadrupole_coupling_size_MHz": 98.8, "highest_NQR_line_MHz": 49.4}, "Pd1": {"Vzz_1e21_V_per_m2": 2.08, "asymmetry": 0.0, "isotope": "105Pd", "quadrupole_coupling_size_MHz": 33.2, "highest_NQR_line_MHz": 9.95}, "Pd2": {"Vzz_1e21_V_per_m2": 1.83, "asymmetry": 0.0, "isotope": "105Pd", "quadrupole_coupling_size_MHz": 29.1, "highest_NQR_line_MHz": 8.74}}}, "structure": {"cell": {"a": 3.824, "c": 14.068}, "sites": [["Ni", "8g", 0, 0.5, 0.1223], ["Ir", "2a", 0, 0, 0], ["Pd", "2b", 0, 0, 0.5], ["Pd", "4e", 0, 0, 0.2521]], "relaxed_in": "r²SCAN", "starting_structure": "a calculated one from the Alexandria database"}, "ground_state": {"method": "r²SCAN", "program": "our DFT code", "energy_above_hull_meV_per_atom": 72, "magnetic_order": "ferromagnetic"}, "notes_on_the_results": {"notes": ["By Löwdin's projections in our DFT code, Ir's d orbitals hold 8.05 electrons, and dxy + dx²−y² − (dxz + dyz)/2 − dz² is 0.00, with z along the axis of Vzz. These counts move charge from anions to cations, so they compare only between sites with like neighbours, and to about 0.03 electron. A positive imbalance makes Vzz more positive, but uneven p orbitals, which aren't counted, often outweigh it.", "The gradient at Pd1 and Pd2 is what is left of large parts that cancel. In our repeats of gradients over 0.3 × 10²¹ V/m² that passed our other checks, our DFT code's and VASP's sizes differed by over a quarter at 3 of 36 sites of Pd.", "The gradient at Ir is less sure than the known error says.", "The gradient at Ni is less sure than the known error says. In our repeats of gradients over 0.3 × 10²¹ V/m² that passed our other checks, our DFT code's and VASP's sizes differed by over a quarter at 17 of 48 sites of Ni, against 4% of the sites of most other elements.", "At Ni, Pd1 and Pd2, a coarser mesh of k-points may change the gradient by up to a quarter, or by 0.04 × 10²¹ V/m² where it is small."]}, "run_times": {"this_property": ["Our DFT code, r²SCAN single point with electric field gradients (8 atoms, 3,888 k-points, spin-polarised): 96 s on 16 vCPUs (Intel Xeon).", "Our DFT code, r²SCAN single point with electric field gradients on a coarser k-mesh as a check (8 atoms, 1,728 k-points, spin-polarised): 3.4 min on 4 vCPUs (Intel Xeon).", "Our DFT code, r²SCAN single point (8 atoms, 972 k-points, spin-polarised): 93 s on 4 vCPUs (AMD EPYC).", "Together these used 46 vCPU-minutes."]}}